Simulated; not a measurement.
{"formula": "Ga3AlAs4", "space_group": "P-43m", "property": "point defect", "of": {"defect": "As on Al's site"}, "method": {"name": "HSE06 supercell at one k-point, with the atoms relaxed from where r²SCAN left them after a search in PBEsol, and corrected for its size, with r²SCAN's changes of energy in a larger supercell of 96 atoms", "program": "VASP 6.6.1, with our DFT code for the band gap and the permittivities, and pydefect 0.10.1 for the correction", "known_error": "This sort of defect wasn't checked systematically, but donors' levels deeper than 0.1 eV were 0.3 eV from measured ones on average, and anion vacancies' 0.5 eV; those tests had no larger supercell and no relaxation in the hybrid."}, "notes": ["Only the nearest neighbours are listed, so longer bonds may be left out.", "The remaining notes are on the crystal's structure and ground state.", "The gap in r²SCAN is typically 20 to 30% too narrow, by our tests."], "structure": {"cell": {"a": 5.671}, "sites": [["Ga", "3c", 0, 0.5, 0.5], ["Al", "1a", 0, 0, 0], ["As", "4e", 0.2498, 0.2498, 0.2498]], "relaxed_in": "r²SCAN", "starting_structure": "an ordered model of a disordered alloy, made by putting other elements into a structure from the Materials Project or the Crystallography Open Database and relaxing it with the learned potential PET-OMat"}, "values": {"host_band_gap_eV": 1.66, "stable_charges": [2, 1, 0], "transition_levels": [{"charges": "+2/+1", "above_valence_band_eV": 0.68, "below_conduction_band_eV": 0.98}, {"charges": "+1/0", "above_valence_band_eV": 1.08, "below_conduction_band_eV": 0.58}], "capture_of_a_carrier": {"charge_before": 2, "captures": "electron", "zero_phonon_line_eV": 0.98, "relaxation_energy_eV": 0.17, "mean_phonon_energy_meV": 26, "huang_rhys_factor": 6.4, "classical_barrier_to_nonradiative_capture_eV": 0.98, "emission_peak_if_radiative_eV": 0.81, "emission_width_at_300_K_eV": 0.23}}, "ground_state": {"method": "r²SCAN", "program": "our DFT code", "energy_above_hull_meV_per_atom": 3, "magnetic_order": "none"}, "notes_on_the_results": {"notes": ["Charges from +2 to −2 were calculated, in a supercell of 48 atoms whose images lie 9.8 Å apart. There, at one mean-value k-point, away from Γ, VASP relaxed 14 defect structures with PBEsol, and then, with r²SCAN, the best at each charge that the defect held. A relaxation stops, often at its first step in the second functional, once it is predicted to gain under 4 meV more in the first or 8 meV in the second, and that gain is counted. One that runs out of steps may have up to 50 meV left. The size correction (after Kumagai and Oba) uses a static permittivity of 12.6.", "VASP then relaxed the perfect cell and five of the defect's structures in HSE06, on the same lattice. The perfect cell's atoms hardly moved. The valence-band top is the perfect cell's highest level, moved by r²SCAN's step from its k-point to the true top, and the gap of 1.7 eV is HSE06's by our DFT code.", "With r²SCAN, VASP also relaxed the states that are stable or nearly so in a larger supercell, of 96 atoms whose images lie 13.9 Å apart, and corrected them likewise. That changed their energies by +0.02 eV at +2, 0.00 eV at +1, +0.01 eV at 0 and −0.03 eV at −1. HSE06 wasn't run in that cell, and its energies at those charges are given the same changes.", "As the Fermi level rises through the gap, the defect's charge goes from +2 to +1, then 0. (+2/+1) lies 0.68 eV above the valence-band top and 0.98 eV below the conduction-band bottom. (+1/0) lies 1.08 eV above the valence-band top and 0.58 eV below the conduction-band bottom. No negative state was found to be stable in the gap (though the crossing (0/−1) lies only 0.26 eV inside the conduction band).", "Counting from the valence-band top, the study from r²SCAN's energies, in the same gap, has (+2/+1) at 0.51 eV; (+1/0) at 0.97 eV.", "At a charge of +2, it has 4 As at 2.47 Å, where Al had 4 As at 2.45 Å. At a charge of +1, with one unpaired electron and 82% of the atoms' spin on five As, it has 4 As at 2.54 Å, where Al had 4 As at 2.45 Å. At a charge of 0, it has 4 As at 2.60 Å, where Al had 4 As at 2.45 Å.", "At a charge of −2 it can rearrange, but the best such structure that was found misses being stable by 0.67 eV where it comes nearest: it has 3 As at 2.51 to 2.62 Å, where Al had 4 As at 2.45 Å, and lies 0.9 Å off the site.", "The defect's own relaxation in HSE06 gained 0.01 eV at +2, 0.00 eV at +1, 0.00 eV at 0, 0.01 eV at −1 and 0.01 eV at −2.", "At a charge of +2 the defect can capture an electron from the conduction-band bottom, which frees 0.98 eV. The atoms then move, by 1.7 amu^½ Å in mass-weighted distance, and give 0.17 eV to phonons, so the emission peaks at 0.81 eV. By the forces that set off that motion, the phonons' mean energy is 26 meV, and so the Huang–Rhys factor is 6.4. That makes the band 0.16 eV wide at half its height in the cold, and 0.23 eV at 300 K. The two states' parabolas cross 0.98 eV up, which is the classical barrier to capture without light. Any error in HSE06's gap passes into these energies. Stiff modes rule the phonons' mean energy, so the Huang–Rhys factor is a lower bound. In our one test, HSE06 put the emission of C in GaN 0.6 eV too low."]}, "run_times": {"this_property": ["Our DFT code, r²SCAN single point (8 atoms, 54 k-points): 5 s on 4 vCPUs (AMD EPYC).", "Our DFT code, HSE06 single point with band energies (8 atoms, 5×5×5 k-mesh, bands at 1 k-point): 34 s on 16 vCPUs (AMD EPYC).", "Our DFT code, r²SCAN single point with band energies (8 atoms, 5×5×5 k-mesh, bands at 4 k-points): 5 s on 4 vCPUs (AMD EPYC).", "Our DFT code, r²SCAN DFPT Γ-point phonons, permittivity and Born charges with their ground state (8 atoms, 128 k-points, 432-point k-mesh for the density and further k-points of its own for the field's response): 35 s on 16 vCPUs (AMD EPYC).", "pydefect, finite-size charge corrections, 23 runs: 1 to 3 s each on 4 vCPUs (AMD EPYC), summing to 48 s.", "Its runs, timed or not, include those on the perfect crystal, and the semilocal search for the defect's structures."]}}